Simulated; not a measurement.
{"formula": "Sc5Ni4Au", "space_group": "P4/mmm", "property": "Bader charges", "method": {"name": "r²SCAN, with Bader's analysis of the density", "program": "our DFT code", "known_error": "In our tests on over 100 crystals, our DFT code's and VASP's mean charges of an element differed by 0.01 e in the median, and by about 0.3 e at most, in perchlorates, where our DFT code's match a calculation with all the electrons."}, "notes": ["Sites are numbered by element in the order of the structure's list, and are given only where an element's atoms differ by 0.05 e or more.", "A Bader charge is not an oxidation state: in a salt it's usually smaller, and in an alloy it also counts how the atoms share the space.", "Our own script averages the atoms' charges, and gives any maximum of the density on a bond between two like atoms of a non-metal or metalloid to those atoms.", "Electrons between the atoms, as in an electride, count as an atom's unless the density has a maximum there.", "The values leave out spin–orbit coupling."], "values": {"mean_charges_e": {"Sc": 1.51, "Ni": -1.51, "Au": -1.51}, "charges_of_unlike_sites_e": {"Sc1": 1.48, "Sc2": 1.49, "Sc3": 1.55}, "mean_basin_volumes_Å3": {"Sc": 10.9, "Ni": 20.7, "Au": 26.1}}, "structure": {"cell": {"a": 3.179, "c": 16.162}, "sites": [["Sc", "1a", 0, 0, 0], ["Sc", "2g", 0, 0, 0.1926], ["Sc", "2g", 0, 0, 0.3851], ["Ni", "2h", 0.5, 0.5, 0.0958], ["Ni", "2h", 0.5, 0.5, 0.2893], ["Au", "1d", 0.5, 0.5, 0.5]], "relaxed_in": "r²SCAN", "starting_structure": "a calculated one from the Alexandria database"}, "ground_state": {"method": "r²SCAN", "program": "our DFT code", "energy_above_hull_meV_per_atom": 11, "magnetic_order": "none"}, "run_times": {"this_property": ["Our DFT code, r²SCAN single point with Bader charges (10 atoms, 512 k-points): 32 s on 4 vCPUs (AMD EPYC)."]}}